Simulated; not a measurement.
{"formula": "Sc5Ga3", "space_group": "P6_3/mcm", "property": "relaxed structure and ground state", "method": {"name": "r²SCAN", "program": "VASP 6.6.1", "in_general": "The crystal is relaxed with density functional theory in VASP, a plane-wave PAW code, using r²SCAN, a meta-GGA functional, with spin. DFT starts from a learned potential's guess (PET-MAD or PET-OMat) where that lies near the starting structure, and from the starting structure too where the guess goes far. A few collinear magnetic orders are tried wherever a moment survives, and the relaxation keeps the starting symmetry unless such an order lowers it. All this is at 0 K, for perfectly ordered crystals, without zero-point energy, spin–orbit coupling, a Hubbard U or long-range dispersion forces. VASP gives the energies, forces and stresses, and our own optimiser moves the atoms and the cell, with the stress corrected for the finite cutoff."}, "values": {"volume_Å3_per_atom": 20.98, "density_g_per_cm3": 4.29, "formation_energy_eV_per_atom": -0.588, "cohesive_energy_eV_per_atom": 4.17, "band_gap_eV": 0.0, "magnetic_order": "none"}, "structure": {"cell": {"a": 8.075, "c": 5.944}, "sites": [["Sc", "4d", "1/3", "2/3", 0], ["Sc", "6g", 0.2445, 0, 0.25], ["Ga", "6g", 0.6028, 0, 0.25]], "relaxed_in": "r²SCAN", "starting_structure": "a calculated one from the Materials Project", "before_relaxation": {"space_group": "P6_3/mcm", "cell": {"a": 8.092, "c": 5.948}, "sites": [["Sc", "4d", "1/3", "2/3", 0], ["Sc", "6g", 0.2447, 0, 0.25], ["Ga", "6g", 0.603, 0, 0.25]]}}, "notes_on_the_results": {"notes": ["Relaxed Sc₅Ga₃: space group P6_3/mcm, 16 atoms in the primitive cell, 20.98 Å³ per atom, 4.29 g/cm³", "Neighbours: Sc1 has 6 Ga at 2.89 Å and 8 Sc (2 at 2.97 and 6 at 3.45 Å). Sc2 has 5 Ga (2 at 2.80, 1 at 2.89 and 2 at 3.22 Å) and 10 Sc (2 at 3.42, 4 at 3.45 and 4 at 3.57 Å). Ga has 9 Sc (2 at 2.80, 5 at 2.89 and 2 at 3.22 Å). The shortest Ga–Ga distance is 3.40 Å.", "Formation energy: −0.588 eV per atom, from hcp Sc (space group P6_3/mmc, ferromagnetic in r²SCAN, unlike the real metal; the moments lower it by about 40 meV per atom) and α-Ga (space group Cmce).", "Cohesive energy: 4.17 eV per atom, from free atoms. The elements' own are Sc 4.02, Ga 2.84. These all leave out spin–orbit coupling, which usually lowers a free atom's energy more than a bound one's, and so would probably lower the crystal's cohesive energy by up to about 0.04 eV per atom.", "Magnetism: no moments. No lower state came from starting with parallel or opposed spins. The first, coarse run had moments, which died in the relaxation.", "Band gap (r²SCAN): none, so it is a metal. The density of states at the Fermi level, averaged over about 0.1 eV, is 1.07 per eV per atom."]}, "run_times": {"this_calculation": ["The learned potential PET-MAD, first guess at the structure, which DFT may not use (16 atoms): 12 s on 4 vCPUs (Intel Xeon).", "VASP, r²SCAN single point, 4 runs (16 atoms, light settings): from 10 min (96 k-points) to 24 min (96 k-points, spin-polarised) on 4 vCPUs, summing to 69 min.", "VASP, r²SCAN single point, 6 runs: from 5.5 min (16 atoms, 96 k-points, spin-polarised, light settings) to 79 min (32 atoms, 48 k-points, spin-polarised, light settings) on 16 vCPUs, summing to 3.1 h.", "The learned potential PET-OMat, finite-difference Hessian to precondition DFT's relaxation, 2 runs (16 atoms): 10 to 12 s each on 4 vCPUs (AMD EPYC).", "VASP, r²SCAN relaxation, 2 runs (16 atoms, 80 k-points, spin-polarised): 52 min (6 steps) and 2.6 h (10 steps) on 16 vCPUs (AMD EPYC).", "VASP, r²SCAN single point with band energies (16 atoms, 175 k-points, bands at 64 k-points): 18 min on 16 vCPUs (AMD EPYC).", "Together these used 114 vCPU-hours."]}}